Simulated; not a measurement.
{"formula": "RbBS3", "space_group": "P2_1/c", "property": "point defect", "of": {"defect": "Se on S's site", "site": ["S", "4e", 0.4337, 0.6772, 0.6689]}, "method": {"name": "HSE06 supercell at one k-point, with the atoms held where r²SCAN left them after a search in PBEsol, and corrected for its size", "program": "VASP 6.6.1, with our DFT code for the band gap and the permittivities, and pydefect 0.10.1 for the correction"}, "notes": ["An electron that might trap itself beside it wasn't sought. Only the nearest neighbours are listed, so longer bonds may be left out.", "The remaining notes are on the crystal's structure and ground state.", "The gap in r²SCAN is typically 20 to 30% too narrow, by our tests."], "caution": "Some of these results are doubtful; see the notes after them.", "structure": {"cell": {"a": 7.128, "b": 11.925, "c": 5.83, "beta": 105.04}, "sites": [["Rb", "4e", 0.2412, 0.0802, 0.2976], ["B", "4e", 0.2084, 0.7317, 0.1839], ["S", "4e", 0.0557, 0.6962, 0.8731], ["S", "4e", 0.31, 0.5972, 0.348], ["S", "4e", 0.4337, 0.6772, 0.6689]], "relaxed_in": "r²SCAN", "starting_structure": "a measured one from the Crystallography Open Database"}, "values": {"host_band_gap_eV": 3.47, "stable_charges": null, "transition_levels": [{"charges": "0/-2", "above_valence_band_eV": null, "below_conduction_band_eV": null}]}, "ground_state": {"method": "r²SCAN", "program": "our DFT code", "energy_above_hull_meV_per_atom": 0, "magnetic_order": "none"}, "notes_on_the_results": {"notes": ["Charges from +2 to −2 were calculated, in a supercell of 60 atoms whose images lie 10.3 Å apart. There, at one mean-value k-point, away from Γ, VASP relaxed 19 defect structures with PBEsol, and then, with r²SCAN, the best at each charge that the defect held. A relaxation stops, often at its first step in the second functional, once it is predicted to gain under 4 meV more in the first or 8 meV in the second, and that gain is counted. One that runs out of steps may have up to 50 meV left. The size correction (after Kumagai and Oba) uses a static permittivity of 5.9 to 9.0 by axis. Of three sites it is on the one that is lowest at a charge of 0, by 0.07 and 0.19 eV in PBEsol. Its other charges were started only there, and on another site its levels may differ.", "VASP then ran HSE06 on four of the defect's structures and on the perfect cell, with the atoms held. Those are the states that were stable in r²SCAN or might become so, and the hybrid hasn't tested any other charge. The valence-band top is the perfect cell's highest level, moved by r²SCAN's step from its k-point to the true top, and the gap of 3.5 eV is HSE06's by our DFT code.", "The study in r²SCAN has these doubts. At a charge of −1, but for the move of the conduction-band bottom to HSE06's, electrons are bound hardly more deeply than in the perfect crystal, if at all, and may lie on the host. So that charge isn't counted. A hole traps itself beside it by 0.29 eV, and in the perfect crystal by 0.26 eV, so the defect hardly binds it, and the energy and levels at a charge of +1 aren't counted. Whether a charge more negative than 0 is stable isn't known, since that turns on an energy that this method can't give. The hybrid ran only on its structures, so a level beside a charge of +1 and −1 isn't settled here either.", "As the Fermi level rises through the gap, the defect's charge seems to go from 0 to −2. (0/−2) isn't settled, and came out 2.60 eV above the valence-band top and 0.87 eV below the conduction-band bottom. It takes more than one electron at once, but there the charge −1 lies 0.08 eV higher, so near that a negative U isn't shown. No positive state was found to be stable in the gap (though the crossing (+1/0) lies only 0.14 eV inside the valence band).", "Counting from the valence-band top, the study from r²SCAN's energies, in the same gap, has (+1/0) at 0.29 eV; (0/−1) at 2.49 eV; (−1/−2) at 2.52 eV. That study's energy at a charge of +1 isn't plain r²SCAN's, whose self-interaction tends to spread a carrier. The trapped hole's energy is taken from its orbital, as calculated in the same structure without that carrier. Not all of that study's levels are settled.", "At a charge of 0, it has 1 B at 2.12 Å and 1 S at 2.21 Å, where S had 1 B at 1.96 Å and 1 S at 2.08 Å. At a charge of −2, it has 1 B at 2.18 Å and 1 S at 2.44 Å, where S had 1 B at 1.96 Å and 1 S at 2.08 Å (of which 1 S is now 2.73 Å away), and lies 0.6 Å off the site, and one S atom has moved 1.0 Å away from the defect's site.", "HSE06 often makes so wide a gap too narrow, by a few tenths of an eV or, in the widest, by over 2 eV, so levels may lie further from one edge or both than is given, and one just inside the true gap may be missed."], "on_the_method": {"known_error": "This sort of defect wasn't checked systematically, but donors' levels deeper than 0.1 eV were 0.3 eV from measured ones on average, and anion vacancies' 0.5 eV."}}, "run_times": {"this_property": ["Our DFT code, r²SCAN single point (20 atoms, 24 k-points): 10 s on 4 vCPUs (Intel Xeon).", "Our DFT code, HSE06 single point with band energies (20 atoms, 24 k-points, bands at 4 k-points): 93 s on 32 vCPUs (AMD EPYC).", "Our DFT code, r²SCAN single point with band energies (20 atoms, 40 k-points, bands at 4 k-points): 23 s on 4 vCPUs (AMD EPYC).", "Our DFT code, r²SCAN DFPT Γ-point phonons, permittivity and Born charges with their ground state (20 atoms, 40 k-points, further k-points of its own for the field's response): 43 s on 16 vCPUs (AMD EPYC).", "pydefect, finite-size charge corrections, 39 runs: 2 to 5 s each on 4 vCPUs, summing to 2.0 min.", "Its runs, timed or not, include those on the perfect crystal, and the semilocal search for the defect's structures."]}}